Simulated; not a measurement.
{"formula": "Ta2RhIrSn2", "space_group": "Pm", "property": "band gap", "method": {"name": "HSE06, without phonons or spin–orbit coupling, but for the values that name the coupling", "program": "dft", "known_error": "In our tests on 13 compounds of Ru, Rh or Os without moments, to which it gave under 2.3 eV, HSE06's gap was always wider than the measured one, by 0.35 eV on average."}, "notes": ["The change that spin–orbit coupling makes to the gap is from HSE06 made self-consistent with it."], "structure": {"cell": {"a": 7.563, "b": 4.367, "c": 14.48, "beta": 100.03}, "sites": [["Ta", "1a", 0, 0, 0], ["Ta", "1a", 0.2492, 0, 0.7493], ["Ta", "1a", 0.4987, 0, 0.4987], ["Ta", "1a", 0.7495, 0, 0.2492], ["Ta", "1b", 0.0013, 0.5, 0.4998], ["Ta", "1b", 0.2507, 0.5, 0.2499], ["Ta", "1b", 0.5007, 0.5, 1], ["Ta", "1b", 0.7512, 0.5, 0.7497], ["Rh", "1a", 0.0626, 0, 0.1875], ["Rh", "1a", 0.5628, 0, 0.6868], ["Rh", "1a", 0.8124, 0, 0.4366], ["Rh", "1b", 0.563, 0.5, 0.1875], ["Ir", "1a", 0.3128, 0, 0.9373], ["Ir", "1b", 0.0624, 0.5, 0.6868], ["Ir", "1b", 0.3124, 0.5, 0.4366], ["Ir", "1b", 0.8128, 0.5, 0.9373], ["Sn", "1a", 0.1213, 0, 0.3734], ["Sn", "1a", 0.3756, 0, 0.1264], ["Sn", "1a", 0.6244, 0, 0.873], ["Sn", "1a", 0.8712, 0, 0.6229], ["Sn", "1b", 0.1256, 0.5, 0.8748], ["Sn", "1b", 0.3788, 0.5, 0.6255], ["Sn", "1b", 0.6283, 0.5, 0.3742], ["Sn", "1b", 0.876, 0.5, 0.1265]], "relaxed_in": "r²SCAN", "starting_structure": "a calculated one from the Open Quantum Materials Database"}, "values": {"band_gap_eV": 1.58, "gap_type": "direct", "valence_top_at": "Γ", "conduction_bottom_at": "Γ", "least_direct_gap_eV": 1.58, "band_gap_with_spin_orbit_eV": 1.52, "least_direct_gap_with_spin_orbit_eV": 1.52}, "ground_state": {"method": "r²SCAN", "program": "dft", "energy_above_hull_meV_per_atom": 0, "band_gap_eV": 1.17, "band_gap_with_spin_orbit_eV": 1.14, "magnetic_order": "none"}, "run_times": {"this_property": ["HSE06 single point with band energies (24 atoms, 36 k-points, bands at 6 k-points): 75 s on 32 vCPUs (Intel Xeon).", "HSE06 single point with band energies (24 atoms, 8 k-points, bands at 1 k-point): 35 s on 16 vCPUs (Intel Xeon).", "HSE06+SOC single point with band energies (24 atoms, 8 k-points, bands at 1 k-point): 4.1 min on 32 vCPUs (Intel Xeon).", "Together these used 3.0 vCPU-hours."]}}